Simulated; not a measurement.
{"formula": "C14H8MnN8", "space_group": "C2/c", "property": "magnetic ground state among collinear orders", "method": {"name": "r²SCAN+rVV10", "program": "dft", "known_error": "On insulators without a U in our tests, it told rightly whether a magnet has a net moment or is an antiferromagnet in 124 of 135, missed measured ordered moments by 0.4 μB on average, and gave an order to 9 of 22 that really have none. Its competing phases and elements may have used one too. Put on one zero, their energies agreed within 0.13 meV per atom in nine of ten, but about one magnetic run in fifty ended in another state."}, "notes": ["The moments are spins alone, and a site's is that within a sphere whose radius is about 0.4 of its atom's shortest bond.", "Without a U, the gap in r²SCAN+rVV10 of a compound with moments on an open d shell can be several times too narrow."], "caution": "Some of these results are doubtful; see the notes after them.", "values": {"magnetic_order": "antiferromagnetic", "kind_of_order_is_decided_in_this_method": true, "net_moment_μB_per_formula_unit": 0.0, "site_moments_μB": {"Mn": [4.16, -4.16]}, "list_of_orders": [{"order": "spins opposed in all of the Mn–Mn pairs at 6.65 Å, all at 7.55 Å and half at 8.15 Å", "energy_meV_per_magnetic_atom": -2.5}, {"order": "spins opposed in none of the Mn–Mn pairs at 6.65 Å, all at 7.55 Å and none at 8.15 Å", "energy_meV_per_magnetic_atom": -2.4}, {"order": "the ground state's order (spins opposed in none of the Mn–Mn pairs at 6.65 Å, all at 7.55 Å and all at 8.15 Å)", "energy_meV_per_magnetic_atom": -2.4}, {"order": "spins opposed in all of the Mn–Mn pairs at 6.65 Å, half at 7.55 Å and all at 8.15 Å", "energy_meV_per_magnetic_atom": -1.2}, {"order": "parallel spins", "energy_meV_per_magnetic_atom": 0}]}, "structure": {"cell": {"a": 6.651, "b": 17.152, "c": 12.36, "beta": 89}, "sites": [["Mn", "4e", 0, 0.1266, 0.25], ["C", "8f", 0.0578, 0.2069, 0.6036], ["C", "8f", 0.0935, 0.303, 0.2814], ["C", "8f", 0.1347, 0.134, 0.6286], ["C", "8f", 0.1624, 0.2721, 0.6377], ["C", "8f", 0.1906, 0.3712, 0.3124], ["C", "8f", 0.2471, 0.5001, 0.1038], ["C", "8f", 0.2329, 0.4125, 0.965], ["N", "8f", 0.1636, 0.4439, 0.0526], ["N", "8f", 0.1668, 0.2325, 0.3077], ["N", "8f", 0.2173, 0.1215, 0.1132], ["N", "8f", 0.1897, 0.0498, 0.3415], ["H", "8f", 0.0791, 0.2137, 0.9415], ["H", "8f", 0.0598, 0.0811, 0.6038], ["H", "8f", 0.1091, 0.3305, 0.6209], ["H", "8f", 0.1317, 0.4278, 0.2916]], "relaxed_in": "r²SCAN+rVV10", "starting_structure": "a measured one from the Crystallography Open Database"}, "ground_state": {"method": "r²SCAN+rVV10", "program": "dft", "energy_above_hull_meV_per_atom": 252}, "notes_on_the_results": {"notes": ["By their coarse meshes of k-points, the list's energies can be several meV off.", "The crystal's relaxation moved far from the starting structure.", "Its volume ends 7% smaller than in the measured structure from which it began. The calculation leaves out thermal and zero-point expansion.", "Spins are parallel out to 6.65 Å, and opposed in all of the Mn–Mn pairs at 7.55 Å and in all at 8.15 Å. The spins form alternating (001) layers, 6.2 Å apart. With its spins parallel, the net moment is 5.00 μB per formula unit, which counts the spin outside the spheres too.", "This is the lowest state found from nine collinear starts. The list's distances and energies, per Mn, are from rougher runs with fewer k-points, on the structure relaxed from parallel spins. With the full k-points, and relaxed only where that promised a gain, this state lies 2.4 meV per Mn below parallel spins. Relaxing this order promised next to no gain, so its structure is the one to which the parallel start relaxed. The order that is lowest in the list has no final run to set against this one, so the pattern of the opposed spins is in doubt. The list leaves out further states, from −1.2 up."]}}